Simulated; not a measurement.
{"formula": "Zr2Cu3Ga4", "space_group": "Cmce", "property": "Bader charges", "method": {"name": "r²SCAN, with Bader's analysis of the density", "program": "our DFT code", "known_error": "In our tests on over 100 crystals, our DFT code's and VASP's mean charges of an element differed by 0.01 e in the median, and by about 0.3 e at most, in perchlorates, where our DFT code's match a calculation with all the electrons."}, "notes": ["Sites are numbered by element in the order of the structure's list, and are given only where an element's atoms differ by 0.05 e or more.", "A Bader charge is not an oxidation state: in a salt it's usually smaller, and in an alloy it also counts how the atoms share the space.", "Our own script averages the atoms' charges, and gives any maximum of the density on a bond between two like atoms of a non-metal or metalloid to those atoms.", "Electrons between the atoms, as in an electride, count as an atom's unless the density has a maximum there."], "values": {"mean_charges_e": {"Zr": 1.41, "Cu": -0.48, "Ga": -0.34}, "charges_of_unlike_sites_e": {"Ga1": -0.46, "Ga2": -0.22}, "mean_basin_volumes_Å3": {"Zr": 15.4, "Cu": 14.4, "Ga": 16.2}}, "structure": {"cell": {"a": 5.372, "b": 14.33, "c": 7.201}, "sites": [["Zr", "8f", 0, 0.1026, 0.3985], ["Cu", "4a", 0, 0, 0], ["Cu", "8e", 0.25, 0.2655, 0.25], ["Ga", "8e", 0.25, 0.4371, 0.25], ["Ga", "8f", 0, 0.1767, 0.0194]], "relaxed_in": "r²SCAN", "starting_structure": "a calculated one from the Alexandria database"}, "ground_state": {"method": "r²SCAN", "program": "our DFT code", "energy_above_hull_meV_per_atom": 7, "magnetic_order": "none"}, "run_times": {"this_property": ["Our DFT code, r²SCAN single point with Bader charges (18 atoms, 320 k-points): 31 s on 16 vCPUs (AMD EPYC)."]}}